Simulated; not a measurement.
{"formula": "Sr2MgAsP", "space_group": "Cmc2_1", "property": "relaxed structure and formation energy", "method": {"name": "r²SCAN+rVV10", "program": "dft", "known_error": "On compounds with a large volume per atom in our tests, it missed measured formation enthalpies by 0.06 eV per atom and volumes by 1.7% on average. Its competing phases and elements may have used one too. Put on one zero, their energies agreed within 0.13 meV per atom in nine of ten, but about one magnetic run in fifty ended in another state."}, "notes": ["A learned potential took the relaxation's first steps, and DFT finished it. No distortion of lower symmetry was looked for, except any that an order of spins or orbitals brings, so the crystal may be unstable against one.", "The hull is built from a list of measured and predicted phases of these elements, in the same method. Most of those were relaxed by a learned potential and then loosely by DFT, which in a few left the potential's cell as it was.", "A label such as Sr1 counts that element's sites, in the structure's order.", "Our list of phases has no other structure of this formula, so none was compared.", "The gap in r²SCAN+rVV10 is typically 20 to 30% too narrow, by our tests."], "values": {"formation_energy_eV_per_atom": -1.264, "energy_above_hull_meV_per_atom": 0, "cohesive_energy_eV_per_atom": 3.73, "band_gap_eV": 1.5, "gap_is_direct": false, "least_direct_gap_eV": 1.69, "density_g_per_cm3": 3.68, "volume_Å3_per_atom": 27.6, "magnetic_order": "none", "dimensions_of_bonding": 3, "is_polar": true, "nearest_neighbours_Å": {"Mg–P": 2.57, "Mg–As": 2.76, "Sr–P": 2.98}, "neighbours": {"Sr1": "1 P at 2.98 Å and 4 As (2 at 3.15 and 2 at 3.18 Å) [SrPAs₄ square pyramid; 1 more P at 3.88 Å]", "Sr2": "3 P (1 at 3.03 and 2 at 3.10 Å) and 2 As at 3.26 Å [SrP₃As₂ square pyramid]", "Mg": "2 P at 2.57 Å and 2 As at 2.76 and 2.83 Å [MgP₂As₂ tetrahedron, angles 102 to 116°]", "As": "2 Mg at 2.76 and 2.83 Å (126° apart) and 6 Sr (2 at 3.15, 2 at 3.18 and 2 at 3.26 Å)", "P": "2 Mg at 2.57 Å (116° apart) and 4 Sr (1 at 2.98, 1 at 3.03 and 2 at 3.10 Å)"}, "shortest_distances_of_other_pairs_Å": {"Sr–Mg": 3.33, "Sr–Sr": 3.81}, "lowest_mixture_of_other_formulas": [{"formula": "Sr2MgAs2", "space_group": "Cmc2_1", "share_of_atoms": 0.5, "formation_energy_eV_per_atom": -1.281, "structure_is_from": "OQMD"}, {"formula": "Sr2MgP2", "space_group": "Cmc2_1", "share_of_atoms": 0.5, "formation_energy_eV_per_atom": -1.24, "structure_is_from": "OQMD"}], "energy_above_that_mixture_meV_per_atom": -4}, "structure": {"cell": {"a": 4.363, "b": 16.485, "c": 7.674}, "sites": [["Sr", "4a", 0, 0.0396, 0], ["Sr", "4a", 0, 0.2067, 0.3433], ["Mg", "4a", 0, 0.4039, 0.1506], ["As", "4a", 0, 0.4388, 0.7984], ["P", "4a", 0, 0.1701, 0.7307]], "relaxed_in": "r²SCAN+rVV10", "before_relaxation": {"source": "a calculated one from the Open Quantum Materials Database", "space_group": "Cmc2_1", "cell": {"a": 4.389, "b": 16.56, "c": 7.743}, "sites": [["Sr", "4a", 0, 0.0397, 0], ["Sr", "4a", 0, 0.2074, 0.3486], ["Mg", "4a", 0, 0.4034, 0.1524], ["As", "4a", 0, 0.4382, 0.7995], ["P", "4a", 0, 0.1707, 0.7327]]}}, "notes_on_the_results": {"notes": ["Through its 4 As and 1 P, Sr1 shares edges with 6 Sr and 4 Mg, and corners with 11 Sr (Sr–P/As–Sr 106 to 145°) and 2 Mg. Through its 2 As and 3 P, Sr2 shares edges with 4 Sr and 3 Mg, and corners with 11 Sr (Sr–P/As–Sr 98 to 145°) and 4 Mg. Through its 2 As and 2 P, Mg shares edges with 7 Sr, and corners with 6 Sr and 4 Mg (Mg–P/As–Mg 116 to 126°).", "The formation energy is relative to fcc Sr (ferromagnetic in r²SCAN+rVV10, unlike the real metal; the moments lower that metal by about 8 meV per Sr atom), hcp Mg, grey As and black P (measured enthalpies usually start from red P or else from white P, which lies higher).", "The relaxed crystal is itself among the listed phases, one from OQMD.", "No moments survive from a start with parallel spins.", "The band gap is indirect, from Γ to the zone-boundary point k = (0, 1, 0). The least direct gap lies at the zone-boundary point k = (0, 1, 0). Here k is in the reciprocal axes of the conventional cell."]}, "run_times": {"relaxation_and_ground_state": ["The learned potential PET-MAD, first guess at the structure, which DFT may not use (10 atoms): 9 s on 4 vCPUs (Intel Xeon).", "r²SCAN+rVV10 single point, 2 runs (10 atoms): 19 s (160 k-points) and 22 s (40 k-points, spin-polarised) on 4 vCPUs (AMD EPYC).", "r²SCAN+rVV10 relaxation (10 atoms, 40 k-points, 5 steps): 19 s on 4 vCPUs (AMD EPYC).", "r²SCAN+rVV10 single point with band energies, 2 runs (10 atoms, 40 k-points): 18 s (bands at 8 k-points) and 22 s (bands at 45 k-points) on 4 vCPUs (AMD EPYC).", "Together these used 7.3 vCPU-minutes."]}}